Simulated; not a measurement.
{"formula": "LiCaAlF6", "space_group": "P-31c", "property": "infrared spectrum", "method": {"name": "r²SCAN, from the harmonic vibrations at Γ and the Born charges", "program": "dft", "known_error": "In our tests of r²SCAN on 200 measured infrared and Raman lines of 41 crystals, half of the frequencies were within 1.6% and nine in ten within 7%, soft ones worst, but no intensity was compared with a measurement."}, "notes": ["By symmetry, the optical modes are 3A1g + 8Eg, seen in Raman spectra alone; 5A2u + 9Eu, seen in infrared spectra alone; and 4A1u + 5A2g, seen in neither.", "Only a few kinds of bond are examined in naming a mode's motion, so it may also stretch others.", "The lines are at their harmonic, transverse frequencies. Stability away from Γ wasn't calculated. Intensities are areas, averaged over directions and for a mole of the formula as it's written. A relative one has the largest as 100, and is null where symmetry forbids the line. Brackets give the direction of the field that is absorbed. Only the main shares of the kinetic energy are given.", "The remaining notes are on the crystal's structure and ground state.", "The gap of a halide in r²SCAN is typically 25 to 35% too narrow, by our tests."], "values": {"infrared_active_lines": 14, "strongest_line_cm-1": 580, "its_intensity_km_per_mol": 688, "total_intensity_km_per_mol": 2819, "highest_polar_longitudinal_frequency_cm-1": 716, "lines": [{"frequency_cm-1": 102, "symmetry": "Eg", "relative_intensity": null, "raman_active": true, "kinetic_energy": "F 82%", "motion": "shifts AlF₆ groups"}, {"frequency_cm-1": 125, "symmetry": "Eu (⊥ c)", "relative_intensity": 5, "raman_active": false, "kinetic_energy": "F 87%", "motion": "turns AlF₆ groups"}, {"frequency_cm-1": 130, "symmetry": "A2g", "relative_intensity": null, "raman_active": false, "kinetic_energy": "F 82%", "motion": "shifts AlF₆ groups"}, {"frequency_cm-1": 131, "symmetry": "A2u (∥ c)", "relative_intensity": 10, "raman_active": false, "kinetic_energy": "F 75%, Ca 24%", "motion": "turns AlF₆ groups"}, {"frequency_cm-1": 165, "symmetry": "Eg", "relative_intensity": null, "raman_active": true, "kinetic_energy": "F 98%", "motion": "turns AlF₆ groups"}, {"frequency_cm-1": 188, "symmetry": "Eu (⊥ c)", "relative_intensity": 8, "raman_active": false, "kinetic_energy": "Ca 60%, F 40%"}, {"frequency_cm-1": 195, "symmetry": "Eu (⊥ c)", "relative_intensity": 15, "raman_active": false, "kinetic_energy": "Ca 56%, F 43%"}, {"frequency_cm-1": 237, "symmetry": "A1u", "relative_intensity": null, "raman_active": false, "kinetic_energy": "F 56%, Ca 44%", "motion": "bends AlF₆ groups"}, {"frequency_cm-1": 242, "symmetry": "A2g", "relative_intensity": null, "raman_active": false, "kinetic_energy": "F 77%, Li 23%", "motion": "turns AlF₆ groups"}, {"frequency_cm-1": 247, "symmetry": "Eg", "relative_intensity": null, "raman_active": true, "kinetic_energy": "F 97%", "motion": "bends AlF₆ groups"}, {"frequency_cm-1": 272, "symmetry": "Eu (⊥ c)", "relative_intensity": 32, "raman_active": false, "kinetic_energy": "F 59%, Ca 39%"}, {"frequency_cm-1": 274, "symmetry": "A1u", "relative_intensity": null, "raman_active": false, "kinetic_energy": "F 70%, Ca 30%", "motion": "bends AlF₆ groups"}, {"frequency_cm-1": 278, "symmetry": "A1g", "relative_intensity": null, "raman_active": true, "kinetic_energy": "F 100%", "motion": "bends AlF₆ groups"}, {"frequency_cm-1": 280, "symmetry": "A2u (∥ c)", "relative_intensity": 0, "raman_active": false, "kinetic_energy": "Li 60%, F 19%, Al 16%"}, {"frequency_cm-1": 285, "symmetry": "A2g", "relative_intensity": null, "raman_active": false, "kinetic_energy": "Li 41%, Al 31%, F 29%"}, {"frequency_cm-1": 297, "symmetry": "A2u (∥ c)", "relative_intensity": 45, "raman_active": false, "kinetic_energy": "F 50%, Ca 36%"}, {"frequency_cm-1": 321, "symmetry": "Eu (⊥ c)", "relative_intensity": 12, "raman_active": false, "kinetic_energy": "F 90%", "motion": "bends AlF₆ groups"}, {"frequency_cm-1": 329, "symmetry": "Eg", "relative_intensity": null, "raman_active": true, "kinetic_energy": "F 90%", "motion": "bends AlF₆ groups"}, {"frequency_cm-1": 371, "symmetry": "A1g", "relative_intensity": null, "raman_active": true, "kinetic_energy": "F 100%", "motion": "bends AlF₆ groups"}, {"frequency_cm-1": 377, "symmetry": "Eg", "relative_intensity": null, "raman_active": true, "kinetic_energy": "F 54%, Li 42%"}, {"frequency_cm-1": 380, "symmetry": "Eu (⊥ c)", "relative_intensity": 46, "raman_active": false, "kinetic_energy": "Li 47%, F 46%"}, {"frequency_cm-1": 399, "symmetry": "A1u", "relative_intensity": null, "raman_active": false, "kinetic_energy": "F 82%, Ca 18%", "motion": "bends AlF₆ groups"}, {"frequency_cm-1": 407, "symmetry": "A2u (∥ c)", "relative_intensity": 1, "raman_active": false, "kinetic_energy": "F 59%, Li 19%", "motion": "bends AlF₆ groups"}, {"frequency_cm-1": 410, "symmetry": "A2g", "relative_intensity": null, "raman_active": false, "kinetic_energy": "F 76%, Li 23%", "motion": "bends AlF₆ groups"}, {"frequency_cm-1": 416, "symmetry": "Eu (⊥ c)", "relative_intensity": 59, "raman_active": false, "kinetic_energy": "F 76%, Li 22%", "motion": "stretches Al–F antisymmetrically"}, {"frequency_cm-1": 421, "symmetry": "Eg", "relative_intensity": null, "raman_active": true, "kinetic_energy": "F 82%, Li 17%", "motion": "stretches Al–F antisymmetrically"}, {"frequency_cm-1": 441, "symmetry": "Eg", "relative_intensity": null, "raman_active": true, "kinetic_energy": "F 55%, Li 30%", "motion": "bends AlF₆ groups"}, {"frequency_cm-1": 448, "symmetry": "Eu (⊥ c)", "relative_intensity": 0, "raman_active": false, "kinetic_energy": "F 57%, Li 22%, Al 16%", "motion": "bends AlF₆ groups"}, {"frequency_cm-1": 562, "symmetry": "A1g", "relative_intensity": null, "raman_active": true, "kinetic_energy": "F 100%", "motion": "stretches Al–F symmetrically"}, {"frequency_cm-1": 575, "symmetry": "A1u", "relative_intensity": null, "raman_active": false, "kinetic_energy": "F 92%", "motion": "stretches Al–F symmetrically"}, {"frequency_cm-1": 580, "symmetry": "Eu (⊥ c)", "relative_intensity": 100, "raman_active": false, "kinetic_energy": "Al 55%, F 43%", "motion": "stretches Al–F antisymmetrically"}, {"frequency_cm-1": 586, "symmetry": "Eg", "relative_intensity": null, "raman_active": true, "kinetic_energy": "Al 55%, F 42%", "motion": "stretches Al–F antisymmetrically"}, {"frequency_cm-1": 589, "symmetry": "A2u (∥ c)", "relative_intensity": 77, "raman_active": false, "kinetic_energy": "Al 58%, F 37%", "motion": "stretches Al–F antisymmetrically"}, {"frequency_cm-1": 711, "symmetry": "A2g", "relative_intensity": null, "raman_active": false, "kinetic_energy": "Al 53%, F 37%", "motion": "stretches Al–F antisymmetrically"}]}, "structure": {"cell": {"a": 4.987, "c": 9.653}, "sites": [["Li", "2c", "1/3", "2/3", 0.25], ["Ca", "2b", 0, 0, 0], ["Al", "2d", "2/3", "1/3", 0.25], ["F", "12i", 0.0284, 0.3755, 0.6434]], "relaxed_in": "r²SCAN", "starting_structure": "a measured one from the Crystallography Open Database"}, "ground_state": {"method": "r²SCAN", "program": "dft", "energy_above_hull_meV_per_atom": 0, "magnetic_order": "none"}, "notes_on_the_results": {"notes": ["The Born charges, as means over directions and each element's atoms, are 1.05 for Li, 2.36 for Ca, 2.83 for Al and −1.04 for F. A line's dipole needn't follow from the mean Born charges, since their principal values run from −1.41 to −0.77 for F."]}, "run_times": {"this_property": ["r²SCAN DFPT Γ-point phonons, permittivity and Born charges with their ground state (18 atoms, 48 k-points, further k-points of its own for the field's response): 36 s on 16 vCPUs (AMD EPYC)."]}}